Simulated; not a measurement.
{"formula": "Li2TlReCl8", "space_group": "P-1", "property": "band gap", "method": {"name": "HSE06, without phonons or spin–orbit coupling", "program": "dft", "known_error": "In our one test on a magnet of a 4d or 5d metal HSE06's gap was about 2 eV wider than the measured one, and in 44 magnetic insulators of 3d metals it missed by 0.7 eV on average."}, "notes": ["The least direct gap is taken within one spin.", "HSE06's band edges were sought on its k-mesh, at points where the ground state's bands lie at or near their edges, and where its own levels pointed to a narrower gap. So a place that symmetry doesn't fix is usually taken from those bands, and is only rough.", "Spin–orbit coupling, which is left out, may change this gap.", "Coordinates of k are in the reciprocal axes of the conventional cell.", "The remaining notes are on the crystal's structure and ground state.", "The magnetic orders were compared without spin–orbit coupling, which is strong on Re, and can change which is lowest.", "r²SCAN+rVV10 can choose the wrong magnetic order, or give one to a crystal that really has none."], "caution": "The crystal's structure or ground state is in some doubt; see the notes after the results.", "structure": {"cell": {"a": 6.209, "b": 6.256, "c": 8.06, "alpha": 68.93, "beta": 88.89, "gamma": 79.22}, "sites": [["Li", "2i", 0.4697, 0.3206, 0.192], ["Tl", "1a", 0, 0, 0], ["Re", "1b", 0, 0, 0.5], ["Cl", "2i", 0.0842, 0.2638, 0.2227], ["Cl", "2i", 0.1288, 0.2127, 0.6492], ["Cl", "2i", 0.35, 0.7667, 0.5276], ["Cl", "2i", 0.4205, 0.7292, 0.0725]], "relaxed_in": "r²SCAN+rVV10", "starting_structure": "a calculated one from the Alexandria database"}, "values": {"band_gap_eV": 0.77, "gap_type": "between opposite spins", "valence_top_at": "zone-boundary point k = (0.5, 0, −0.5)", "conduction_bottom_at": "near k = (0.29, 0.35, 0.5)", "least_direct_gap_eV": 1.39, "least_direct_gap_at": "near k = (0.54, 0.39, 0.51)", "band_gap_with_spin_orbit_eV": null}, "ground_state": {"method": "r²SCAN+rVV10", "program": "dft", "energy_above_hull_meV_per_atom": 69, "band_gap_eV": 0.25, "band_gap_with_spin_orbit_eV": 0.23, "magnetic_order": "ferromagnetic", "kind_of_order_is_decided_in_this_method": false}, "notes_on_the_results": {"notes": ["The valence top is in the minority spin, and the conduction bottom in the other.", "HSE06 with spin–orbit coupling isn't set up here for magnets. The change that the coupling makes in r²SCAN+rVV10 would leave a gap of 0.75 eV, but what it does to this partly filled shell there needn't hold in HSE06.", "The remaining notes are on the crystal's structure and ground state.", "The magnetic order is undecided, since the lowest states are too close to rank with confidence."]}, "run_times": {"this_property": ["HSE06 single point with band energies, 2 runs (12 atoms, 32 k-points, bands at 9 k-points, spin-polarised): 44 to 99 s each on 16 vCPUs (Intel Xeon).", "PBEsol+U single point, 6 runs (12 atoms, 12 k-points, spin-polarised): 8 to 11 s each on 4 vCPUs (Intel Xeon), summing to 58 s.", "PBEsol+U search for the lowest filling of the orbitals (12 atoms, 12 k-points, spin-polarised, light settings): 8 s on 4 vCPUs (Intel Xeon).", "Together these used 43 vCPU-minutes."]}}